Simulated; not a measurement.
{"formula": "TiHSeCl", "space_group": "R3m", "property": "refractive index and optical absorption", "method": {"name": "r²SCAN+rVV10 by independent particles, moved to HSE06's gap, without excitons, local fields, phonons or spin–orbit coupling", "program": "dft", "known_error": "In our tests on 54 crystals with direct gaps over 1.2 eV, it missed the refractive index measured below the gap by 3% on average, while Abbe numbers were about a quarter too high, and absorption near the edge was often only half the measured."}, "notes": ["Local fields would lower the index and the absorption most for light polarised perpendicular to its layers. In our tests on four layered semiconductors, that index less the one within the layers was 0.2 to 0.6 too high, so a large birefringence may be half the real one, and a small one many times too small or of the wrong sign.", "The onsets share the error of HSE06's gap. We have no test on such crystals, and in our tests on other compounds of early transition metals HSE06 was usually wider than the measured gap, mostly an edge of absorption, by 0.4 to 1.0 eV.", "Coordinates of k are in the reciprocal axes of the conventional cell.", "The remaining notes are on the crystal's structure and ground state.", "The gap in r²SCAN+rVV10 is typically 20 to 30% too narrow, by our tests."], "caution": "Some of these results are doubtful; see the notes after them.", "structure": {"cell": {"a": 3.324, "c": 19.735}, "sites": [["Ti", "3a", 0, 0, 0], ["H", "3a", 0, 0, 0.3321], ["Se", "3a", 0, 0, 0.5804], ["Cl", "3a", 0, 0, 0.7516]], "relaxed_in": "r²SCAN+rVV10", "starting_structure": "a calculated one from the Alexandria database"}, "values": {"refractive_index_at_long_wavelengths": 2.97, "electronic_permittivity": 8.83, "refractive_index_at_589_nm": 3.54, "refractive_index_at_589_nm_by_polarisation": {"across c": 3.82, "along c": 2.91}, "birefringence_at_long_wavelengths": 0.475, "birefringence_at_589_nm": 0.905, "abbe_number": null, "onset_of_direct_absorption_at_1_per_μm_eV": 2.27, "onset_above_band_gap_eV": 0.28, "onset_of_direct_absorption_at_10_per_μm_eV": 2.31, "direct_absorption_at_589_nm_per_μm": 0, "efficiency_of_an_ideal_solar_cell_0.5_μm_thick_by_direct_absorption_percent": 14.5}, "ground_state": {"method": "r²SCAN+rVV10", "program": "dft", "energy_above_hull_meV_per_atom": 21, "magnetic_order": "none"}, "notes_on_the_results": {"notes": ["Every transition is moved up by 0.63 eV, which makes the least direct gap 2.27 eV, as in HSE06. The band gap in HSE06 is 2.00 eV, and without phonons nothing is absorbed between the two.", "The transition across r²SCAN+rVV10's least direct gap, at a point near k = (0.05, 0.05, 1.5), is weak: its Kane energy 2|p|²/m is 0.96 eV, as a mean over polarisations (1.4 across c and 0.17 along c). That is summed over the 2 transitions within about 0.03 eV of the lowest. The first transition at that point whose mean Kane energy is 1 eV or more lies 1.28 eV higher. But absorption is strong just above that gap, so the transition across the least direct gap doesn't describe the edge.", "Up to 9 eV, the mean ε₂, smoothed by 0.1 eV, has 6 peaks, of which the lowest in energy and the most prominent are 4.9 at 2.5 eV, 12 at 4.0 eV, 15 at 4.8 eV and 6.4 at 7.0 eV.", "The mean index rises by 0.2205 from 656 to 486 nm, for an Abbe number of 11.6, which doesn't count, since the crystal absorbs at or near those wavelengths.", "Sunlight (AM1.5G) offers 14.7 mA/cm² above the band gap of 2.00 eV, of which a film 500 nm thick on a mirror, with no reflection at its front, absorbs 9.4 by direct transitions. With only the radiative loss of a perfect absorber with that gap, a film's efficiency would be 14.5%.", "Spin–orbit coupling, which is left out, narrows the band gap by 0.08 eV, and may move the onsets by as much."]}, "run_times": {"this_property": ["HSE06 single point with band energies (4 atoms, 256 k-points, bands at 3 k-points): 17 s on 16 vCPUs (Intel Xeon).", "r²SCAN+rVV10 single point with independent-particle optics (4 atoms, 338 k-points, 169-point k-mesh for the optics, 37 bands, k·p interpolation between the k-points): 20 s on 4 vCPUs (Intel Xeon).", "r²SCAN+rVV10 single point with independent-particle optics (4 atoms, 338 k-points, 1 k-point for the optics, 12 empty bands): 18 s on 4 vCPUs (Intel Xeon).", "Together these used 7.1 vCPU-minutes."]}}